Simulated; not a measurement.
{"formula": "Y3CuGeS7", "space_group": "P6_3", "property": "point defect", "of": {"defect": "N on S's site", "site": ["S", "2b", "1/3", "2/3", 0.7929]}, "method": {"name": "HSE06 supercell at one k-point, with the atoms held where r²SCAN left them after a search in PBEsol, and corrected for its size", "program": "VASP 6.6.1, with our DFT code for the band gap and the permittivities, and pydefect 0.10.1 for the correction", "known_error": "Only two deep acceptors' levels were checked, which were 0.06 and 0.13 eV deeper than measured; it binds localised holes less deeply than our study in r²SCAN, by up to 2 eV in the widest gaps."}, "notes": ["Only the nearest neighbours are listed, so longer bonds may be left out.", "The remaining notes are on the crystal's structure and ground state.", "r²SCAN puts Cu's and Ag's filled d levels too high, so such a compound's gap is typically 0.6 to 1.1 eV too narrow, and can close."], "caution": "Some of these results are doubtful; see the notes after them.", "values": {"host_band_gap_eV": 2.86, "stable_charges": [0, -1], "further_charges_may_be_stable": true, "transition_levels": [{"charges": "0/-1", "above_valence_band_eV": 0.64, "below_conduction_band_eV": 2.22}]}, "structure": {"cell": {"a": 9.844, "c": 5.855}, "sites": [["Y", "6c", 0.1359, 0.3582, 0], ["Cu", "2a", 0, 0, 0.0673], ["Ge", "2b", "1/3", "2/3", 0.4185], ["S", "2b", "1/3", "2/3", 0.7929], ["S", "6c", 0.0987, 0.577, 0.2593], ["S", "6c", 0.1013, 0.2581, 0.5462]], "relaxed_in": "r²SCAN", "starting_structure": "a calculated one from the Materials Project"}, "ground_state": {"method": "r²SCAN", "program": "our DFT code", "energy_above_hull_meV_per_atom": 0, "magnetic_order": "none"}, "notes_on_the_results": {"notes": ["Charges from +1 to −1 were calculated, in a supercell of 48 atoms whose images lie 9.8 Å apart. There, at one mean-value k-point, away from Γ, VASP relaxed 13 defect structures with PBEsol, and then, with r²SCAN, the best at each charge that the defect held. A relaxation stops, often at its first step in the second functional, once it is predicted to gain under 4 meV more in the first or 8 meV in the second, and that gain is counted. One that runs out of steps may have up to 50 meV left. The size correction (after Kumagai and Oba) uses a static permittivity of 14.6 to 16.4 by axis. Of three sites it is on the one that is lowest at a charge of −1, by 0.03 and 0.35 eV in PBEsol. Its other charges were started only there, and on another site its levels may differ.", "VASP then ran HSE06 on two of the defect's structures and on the perfect cell, with the atoms held. Those are the states that were stable in r²SCAN or might become so, and the hybrid hasn't tested any other charge. The valence-band top is the perfect cell's highest level, moved by r²SCAN's step from its k-point to the true top, and the gap of 2.9 eV is HSE06's by our DFT code.", "As the Fermi level rises through the gap, the defect's charge goes from 0 to −1. (0/−1) lies 0.64 eV above the valence-band top and 2.22 eV below the conduction-band bottom. No positive state was found to be stable in the gap (but no starting structure put a second hole into the first one's distortion).", "Counting from the valence-band top, the study from r²SCAN's energies, in the same gap, has (0/−1) at 0.75 eV. That study's energy at a charge of 0 isn't plain r²SCAN's, whose self-interaction tends to spread a carrier. The trapped hole's energy is taken from its orbital, as calculated in the same structure without that carrier.", "At a charge of −1, it has 1 Ge at 1.81 Å and 2 Y at 2.34 Å, where S had 1 Ge at 2.19 Å and 3 Y at 2.93 Å (of which 1 Y is now 3.33 Å away), and lies 0.3 Å off the site. At a charge of 0, with one unpaired electron and 50% of the atoms' spin on one Cu, it has 1 Ge at 1.85 Å and 3 Y at 2.36 to 2.60 Å, where S had 1 Ge at 2.19 Å and 3 Y at 2.93 Å.", "With self-interaction taken out, the study in r²SCAN traps a hole 0.75 eV from the valence-band top, at a charge of 0. Methods can differ by half an eV or more on such a carrier, even on one structure.", "HSE06 often makes so wide a gap too narrow, by a few tenths of an eV or, in the widest, by over 2 eV, so levels may lie further from one edge or both than is given, and one just inside the true gap may be missed."]}, "run_times": {"this_property": ["Our DFT code, r²SCAN single point (24 atoms, 36 k-points): 18 s on 4 vCPUs (AMD EPYC).", "Our DFT code, HSE06 single point with band energies (24 atoms, 36 k-points, bands at 3 k-points): 3.8 min on 16 vCPUs (AMD EPYC).", "Our DFT code, r²SCAN single point with band energies (24 atoms, 45 k-points, bands at 4 k-points): 28 s on 4 vCPUs (AMD EPYC).", "Our DFT code, r²SCAN DFPT Γ-point phonons, permittivity and Born charges with their ground state (24 atoms, 45 k-points, further k-points of its own for the field's response): 2.0 min on 16 vCPUs (AMD EPYC).", "pydefect, finite-size charge corrections, 25 runs: 2 to 4 s each on 4 vCPUs, summing to 63 s.", "Its runs, timed or not, include those on the perfect crystal, and the semilocal search for the defect's structures."]}}